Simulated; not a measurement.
{"material": "amorphous SiO₂/largely crystalline HfO₂ with an oxide layer of 75% Ho and 25% U", "family": "dipole layers between amorphous silica and largely crystalline hafnia", "design": {"dopant": "U", "codopant": "Ho", "share": 75}, "added_cations_1e14_per_cm2": {"Ho": 5.44, "U": 1.81}, "method": "Learned potentials made this structure. NEP89 quenched the two films, and PET-MAD relaxed them, and then, with every mass set to 25 u, melted the middle of the stack at 5000 K, held it at 3200 K for 4.5 ps, cooled it to 1400 K in 9 ps and then to 100 K, and relaxed it. r²SCAN in our DFT code at 500 eV (PAW, Γ point, dipole correction) then relaxed it for up to 12 steps, towards 0.12 eV/Å. Atoms tagged 0 stayed where the potentials put them, and those tagged 2 moved as one body. The undoped stacks' and crystalline oxides' values were calculated beforehand in our DFT code, with the same PAW files. A threshold shift is the vacuum step of a blank, which is the same stack with a layer of HfO₂, less this stack's. The learned potential is poor for open 4f shells, so it melted Y in place of Ho, and only the DFT relaxation tells the two apart. There Ho is trivalent, with its 4f electrons held in the core, so their levels are left out of the gap.", "check_against_measurements": "This method missed its check: for six elements, differences between mean shifts were 0.32 V off, where 0.25 was allowed and predicting no change gives 0.44. That supports a large change's direction, and not its size. The other quantities are unchecked. No measured shift was compared for Ho. No measured shift was compared for U.", "limits": "There is no silicon channel, gate metal or fixed charge, and the layer was put at the interface by hand. The potentials have no explicit long-range electrostatics. PET-MAD's energies favour large dipoles more than r²SCAN's do, so it probably exaggerates differences between layers. The slab's free faces can set its gap. The melt's height is fixed by an assumed volume for each oxide, which the added thickness mostly repeats.", "note": "This is one small glass. Its step scatters from glass to glass by 0.6 to 1.2 V, depending on the layer, so only the mean of many is a prediction. A state's shares are as our DFT code divides it among the atoms, and another division would give other shares.", "caution": "Some of these results are doubtful; see the notes after them.", "zero_of_the_shifts": "The blank only adds HfO₂ to HfO₂, which should shift nothing, yet its vacuum step lies 0.26 ± 0.05 V from that of the stack with no layer, for an unknown cause. So the zero of these shifts is unsure by about that much, and those from the blank were mostly more negative than the measured ones. This layer's mean shift is negative from the blank and positive from the stack with no layer, so the calculation doesn't show which way it moves a threshold.", "threshold_shift_of_all_cells_V": {"mean": -0.225, "standard_error": 0.073, "cells": 126, "mean_from_the_stack_with_no_layer": 0.042}, "r2SCAN": {"vacuum_step_hafnia_less_silica_eV": -0.964, "slab_gap_eV": 1.888, "highest_filled_state_shares": {"O": 0.93, "Si": 0.01, "Hf": 0.04, "U": 0.01, "Ho": 0.02}, "lowest_empty_state_shares": {"O": 0.09, "Si": 0.0, "Hf": 0.0, "U": 0.91, "Ho": 0.0}, "threshold_shift_V": -0.265, "largest_force_left_eV_per_angstrom": 0.107, "dopants": {"Ho": {"effective_coordination_number": 4.88, "oxygen_bond_angstrom": 2.202, "share_of_its_oxygens_on_Si": 0.3, "share_of_its_oxygens_on_Hf": 0.61}, "U": {"effective_coordination_number": 4.44, "oxygen_bond_angstrom": 2.026, "share_of_its_oxygens_on_Si": 0.18, "share_of_its_oxygens_on_Hf": 0.55}}, "Si_O_Si_bridges": 43, "oxygens_on_one_Si": 9, "O_O_bonds": 0}, "structure_from_the_learned_potentials": {"cell_angstrom": [10.5, 10.5, 30.0], "elements": "O Si O O Si Si O O O O O Si O Si O Si O O Si O O O O Si Si O Si O Si O Si O O O Si Si O O Si O O O Si O Si O Si Si Si O O O Si Si O O O Si O O O O O O O Si O O O O O O O O O Hf Hf O O O O O O O O Hf O O O O O O O Hf O O O O O O Hf Hf O O O O Hf O Hf Hf O O O Hf Hf O O O O Hf O O O Hf O Hf O O O Hf Hf Hf O Hf O Hf O Hf Hf Hf Hf O O Hf O U O Ho Ho O O O O O O Ho O O Ho O Ho O U O Ho O O", "tags": "10000011001001100010110110111100101010111001000100110000111000100000101021221112222212211222121221111221111112211112122111212222222222111122111111111111111111111111111", "positions_angstrom": [[8.482, 9.207, 9.805], [5.124, 1.172, 6.434], [5.323, 3.706, 8.772], [8.865, 1.651, 6.137], [7.66, 2.62, 6.656], [10.136, 1.412, 7.107], [8.253, 3.522, 11.67], [3.647, 0.356, 10.761], [8.237, 4.099, 6.403], [4.528, 6.225, 8.778], [0.352, 3.505, 10.743], [8.641, 9.618, 8.264], [7.549, 8.554, 5.412], [3.61, 0.051, 12.395], [4.592, 5.815, 11.873], [0.167, 6.698, 8.798], [8.772, 8.165, 7.562], [3.753, 8.69, 9.239], [2.84, 9.966, 9.652], [9.89, 0.076, 7.985], [10.32, 2.094, 13.404], [7.477, 8.87, 12.105], [0.75, 8.021, 8.002], [0.615, 6.638, 11.83], [0.944, 9.556, 11.98], [2.434, 0.303, 8.298], [7.53, 8.157, 10.652], [6.005, 3.313, 12.845], [3.297, 4.871, 11.652], [3.288, 4.294, 10.141], [5.025, 7.752, 8.822], [9.002, 6.321, 5.593], [6.351, 1.906, 10.489], [10.246, 2.674, 8.136], [8.424, 9.993, 12.839], [6.013, 2.256, 8.969], [9.922, 10.001, 12.191], [3.163, 4.462, 7.374], [10.043, 2.662, 9.74], [1.901, 5.66, 11.904], [7.849, 6.614, 10.826], [3.552, 1.296, 6.054], [1.809, 5.321, 7.072], [4.265, 1.279, 13.239], [9.44, 5.14, 6.622], [1.423, 5.681, 8.625], [2.34, 0.419, 6.688], [4.607, 2.841, 13.418], [8.935, 7.883, 5.953], [7.305, 10.165, 7.539], [1.437, 9.564, 10.408], [0.274, 5.138, 20.94], [4.047, 4.688, 8.766], [1.264, 8.144, 6.453], [5.156, 1.198, 8.072], [0.493, 4.634, 6.352], [6.083, 8.179, 9.928], [7.755, 2.01, 11.319], [8.981, 1.595, 10.243], [9.471, 5.82, 8.099], [0.996, 1.225, 6.282], [10.416, 8.448, 5.549], [9.937, 5.812, 12.636], [2.024, 6.709, 6.206], [6.22, 2.295, 5.944], [6.49, 9.203, 6.491], [7.465, 2.416, 8.26], [5.609, 8.139, 7.346], [0.032, 6.97, 10.361], [2.268, 9.375, 6.165], [3.306, 3.682, 12.795], [5.518, 10.246, 5.756], [4.461, 5.106, 24.538], [5.582, 3.332, 18.772], [6.946, 10.355, 22.77], [8.421, 3.355, 24.157], [9.324, 6.732, 20.343], [5.611, 5.454, 16.797], [8.954, 1.64, 17.272], [1.696, 3.352, 22.771], [4.463, 8.604, 24.534], [6.943, 3.356, 22.775], [9.668, 3.364, 22.57], [4.464, 1.605, 24.535], [5.277, 7.084, 18.687], [5.831, 5.106, 23.065], [4.421, 10.357, 22.578], [3.388, 1.353, 19.708], [8.454, 8.515, 20.604], [1.696, 6.852, 22.774], [2.021, 1.6, 24.585], [9.716, 1.607, 24.523], [7.875, 6.799, 18.811], [0.582, 5.102, 23.056], [8.283, 9.756, 14.383], [7.275, 8.606, 24.586], [2.02, 5.1, 24.586], [10.446, 3.744, 18.731], [3.234, 8.921, 20.278], [2.537, 3.678, 19.841], [1.496, 5.159, 19.029], [0.585, 8.601, 23.054], [4.417, 6.857, 22.579], [5.286, 5.169, 20.671], [7.949, 2.417, 19.818], [5.041, 8.228, 15.599], [6.528, 4.368, 15.365], [2.693, 8.237, 17.524], [6.574, 5.257, 18.651], [0.586, 1.601, 23.054], [7.276, 1.604, 24.585], [1.477, 2.713, 16.851], [5.592, 1.625, 21.022], [9.758, 10.181, 20.433], [4.401, 3.169, 20.354], [2.021, 8.603, 24.585], [0.676, 10.18, 18.949], [6.945, 6.855, 22.775], [1.698, 10.353, 22.768], [4.032, 6.972, 16.805], [0.212, 6.843, 18.831], [5.701, 10.318, 18.778], [9.714, 5.108, 24.531], [9.493, 3.511, 20.508], [9.716, 8.604, 24.526], [8.422, 6.853, 24.158], [4.416, 3.36, 22.58], [9.668, 6.856, 22.569], [7.274, 5.105, 24.588], [3.166, 3.351, 24.164], [8.422, 10.354, 24.155], [5.833, 1.604, 23.063], [9.672, 10.356, 22.569], [3.168, 10.351, 24.161], [0.43, 8.523, 20.957], [7.088, 8.743, 19.017], [0.094, 1.634, 20.809], [4.366, 7.082, 20.488], [3.168, 6.851, 24.164], [5.834, 8.606, 23.063], [4.578, 10.423, 20.386], [8.458, 3.931, 14.652], [2.673, 5.372, 17.445], [1.628, 8.387, 19.15], [3.378, 6.18, 15.04], [10.062, 3.839, 13.104], [7.754, 0.954, 12.494], [6.792, 5.211, 12.052], [1.457, 1.804, 18.804], [7.52, 8.959, 17.171], [2.553, 6.554, 19.984], [5.719, 8.612, 20.93], [2.006, 10.477, 12.778], [6.411, 5.877, 14.081], [8.161, 4.99, 20.395], [4.589, 7.283, 13.679], [0.645, 4.333, 14.771], [7.661, 4.065, 17.263], [6.571, 9.785, 15.605], [4.703, 3.306, 15.002], [9.798, 3.423, 16.52], [6.358, 1.376, 16.489], [7.171, 1.712, 18.187], [8.224, 10.49, 19.24], [2.656, 4.135, 15.654], [1.043, 8.015, 12.53], [4.339, 9.198, 12.781]]}, "structure_after_r2SCAN": {"cell_angstrom": [10.5, 10.5, 30.0], "elements": "O Si O O Si Si O O O O O Si O Si O Si O O Si O O O O Si Si O Si O Si O Si O O O Si Si O O Si O O O Si O Si O Si Si Si O O O Si Si O O O Si O O O O O O O Si O O O O O O O O O Hf Hf O O O O O O O O Hf O O O O O O O Hf O O O O O O Hf Hf O O O O Hf O Hf Hf O O O Hf Hf O O O O Hf O O O Hf O Hf O O O Hf Hf Hf O Hf O Hf O Hf Hf Hf Hf O O Hf O U O Ho Ho O O O O O O Ho O O Ho O Ho O U O Ho O O", "tags": "10000011001001100010110110111100101010111001000100110000111000100000101021221112222212211222121221111221111112211112122111212222222222111122111111111111111111111111111", "positions_angstrom": [[8.478, 9.184, 9.8], [5.124, 1.172, 6.434], [5.323, 3.706, 8.772], [8.865, 1.651, 6.137], [7.66, 2.62, 6.656], [10.136, 1.412, 7.107], [8.264, 3.451, 11.689], [3.638, 0.405, 10.754], [8.237, 4.099, 6.403], [4.528, 6.225, 8.778], [0.388, 3.443, 10.736], [8.641, 9.618, 8.264], [7.549, 8.554, 5.412], [3.627, 0.108, 12.393], [4.628, 5.887, 11.888], [0.167, 6.698, 8.798], [8.772, 8.165, 7.562], [3.753, 8.69, 9.239], [2.854, 9.977, 9.656], [9.89, 0.076, 7.985], [10.361, 2.131, 13.398], [7.558, 8.703, 12.104], [0.75, 8.021, 8.002], [0.592, 6.664, 11.816], [0.963, 9.56, 11.981], [2.434, 0.303, 8.298], [7.545, 8.076, 10.598], [5.962, 3.266, 12.747], [3.315, 4.972, 11.662], [3.319, 4.337, 10.167], [5.025, 7.752, 8.822], [9.002, 6.321, 5.593], [6.356, 1.873, 10.475], [10.246, 2.674, 8.136], [8.44, 9.907, 12.802], [6.013, 2.256, 8.969], [9.936, 10.017, 12.172], [3.163, 4.462, 7.374], [10.06, 2.61, 9.742], [1.876, 5.693, 11.865], [7.809, 6.519, 10.685], [3.552, 1.296, 6.054], [1.809, 5.321, 7.072], [4.196, 1.356, 13.288], [9.44, 5.14, 6.622], [1.423, 5.681, 8.625], [2.34, 0.419, 6.688], [4.573, 2.922, 13.419], [8.935, 7.883, 5.953], [7.305, 10.165, 7.539], [1.455, 9.567, 10.412], [0.438, 5.586, 20.769], [4.047, 4.688, 8.766], [1.264, 8.144, 6.453], [5.156, 1.198, 8.072], [0.493, 4.634, 6.352], [6.075, 8.195, 9.934], [7.75, 1.95, 11.316], [8.981, 1.556, 10.234], [9.471, 5.82, 8.099], [0.996, 1.225, 6.282], [10.416, 8.448, 5.549], [9.895, 5.836, 12.579], [2.024, 6.709, 6.206], [6.22, 2.295, 5.944], [6.49, 9.203, 6.491], [7.465, 2.416, 8.26], [5.609, 8.139, 7.346], [0.013, 7.008, 10.348], [2.268, 9.375, 6.165], [3.283, 3.784, 12.807], [5.518, 10.246, 5.756], [4.628, 5.55, 24.375], [5.768, 3.698, 18.616], [7.112, 10.799, 22.608], [8.587, 3.799, 23.994], [9.523, 7.176, 20.151], [5.736, 5.688, 16.698], [9.175, 1.979, 17.287], [1.862, 3.796, 22.609], [4.63, 9.048, 24.372], [7.109, 3.8, 22.612], [9.834, 3.808, 22.407], [4.63, 2.049, 24.372], [5.475, 7.504, 18.524], [5.997, 5.55, 22.902], [4.587, 10.801, 22.415], [3.518, 1.79, 19.598], [8.639, 8.936, 20.398], [1.862, 7.296, 22.611], [2.188, 2.044, 24.422], [9.882, 2.051, 24.361], [8.042, 7.293, 18.559], [0.749, 5.546, 22.894], [8.283, 9.718, 14.353], [7.442, 9.05, 24.423], [2.187, 5.544, 24.424], [10.622, 4.162, 18.594], [3.396, 9.336, 20.13], [2.719, 4.117, 19.678], [1.667, 5.579, 18.867], [0.752, 9.045, 22.892], [4.584, 7.301, 22.416], [5.475, 5.596, 20.496], [8.096, 2.948, 19.644], [5.385, 8.518, 15.518], [6.654, 4.364, 15.426], [2.927, 8.635, 17.368], [6.786, 5.65, 18.516], [0.752, 2.045, 22.891], [7.443, 2.048, 24.422], [1.654, 3.13, 16.764], [5.76, 2.05, 20.855], [9.948, 10.617, 20.3], [4.583, 3.601, 20.195], [2.188, 9.047, 24.422], [0.838, 10.619, 18.798], [7.111, 7.299, 22.612], [1.865, 10.796, 22.606], [4.23, 7.313, 16.671], [0.403, 7.29, 18.65], [5.762, 10.788, 18.591], [9.881, 5.551, 24.368], [9.638, 3.945, 20.351], [9.882, 9.048, 24.363], [8.588, 7.297, 23.996], [4.582, 3.804, 22.417], [9.835, 7.3, 22.407], [7.44, 5.549, 24.425], [3.333, 3.795, 24.001], [8.588, 10.797, 23.992], [5.999, 2.048, 22.901], [9.838, 10.8, 22.407], [3.334, 10.795, 23.998], [0.602, 8.955, 20.79], [7.212, 9.16, 18.896], [0.257, 2.08, 20.645], [4.533, 7.508, 20.323], [3.334, 7.295, 24.001], [6.0, 9.049, 22.9], [4.7, 10.869, 20.253], [8.589, 3.942, 14.592], [2.798, 5.786, 17.254], [1.815, 8.821, 18.96], [3.631, 6.53, 14.883], [10.106, 3.868, 13.051], [7.701, 0.835, 12.442], [6.794, 5.139, 12.001], [1.62, 2.244, 18.702], [7.666, 9.95, 17.16], [2.733, 6.979, 19.809], [5.901, 9.062, 20.733], [2.032, 10.463, 12.782], [6.584, 5.805, 13.995], [8.338, 5.476, 20.182], [5.032, 7.461, 13.621], [0.75, 4.488, 14.631], [7.9, 4.464, 17.162], [6.625, 10.301, 15.456], [4.691, 3.483, 14.961], [9.986, 3.736, 16.447], [6.667, 2.066, 16.17], [7.345, 1.974, 18.09], [8.213, 11.003, 19.408], [2.774, 4.523, 15.5], [1.009, 8.027, 12.536], [4.452, 9.307, 12.742]]}, "notes_on_the_results": {"known_limit": "Where our DFT code holds a lanthanide's 4f shell in the core, it uses pslibrary's PAW files with an added f projector. That projector was set by agreement with VASP, so a repeat in VASP isn't wholly independent. "}, "run_times": ["melt and quench of 2 cells with the learned potential PET-MAD, 64 runs (167 atoms): 2,405 to 5,706 s each on 4 vCPUs (AMD EPYC, Intel Xeon).", "r²SCAN relaxation in our DFT code, 128 runs (167 atoms): 357 to 2,439 s each on 16 vCPUs (AMD EPYC, Intel Xeon).", "HSE06 single point in our DFT code, 4 runs (167 atoms): 671 to 1,507 s each on 16 vCPUs (AMD EPYC, Intel Xeon)."]}